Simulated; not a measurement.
{"formula": "Mn2Al3Si3O11(OH)3", "space_group": "P2_1/m", "property": "relaxed structure and ground state", "method": {"name": "r²SCAN", "program": "dft", "in_general": "The crystal is relaxed with density functional theory in a plane-wave PAW code, using r²SCAN, a meta-GGA functional, with spin. DFT starts from a learned potential's guess (PET-MAD or PET-OMat) where that lies near the starting structure, and from the starting structure too where the guess goes far. A few collinear magnetic orders are tried wherever a moment survives, and the relaxation keeps the starting symmetry unless such an order lowers it. All this is at 0 K, for perfectly ordered crystals, without zero-point energy, spin–orbit coupling, a Hubbard U or long-range dispersion forces.", "caveats": ["This is ideal sursassite. The mineral also holds some Ca, Mg and Fe."]}, "values": {"volume_Å3_per_atom": 9.09, "density_g_per_cm3": 3.67, "formation_energy_eV_per_atom": -2.605, "cohesive_energy_eV_per_atom": 5.73, "band_gap_eV": 3.72, "least_direct_gap_eV": 3.72, "magnetic_order": "antiferromagnetic", "net_spin_moment_μB_per_formula_unit": 0.0, "largest_atomic_spin_moment_μB": 4.24}, "structure": {"cell": {"a": 8.644, "b": 5.746, "c": 9.684, "beta": 109.17}, "sites": [["Mn", "2e", 0.2472, 0.25, 0.3273], ["Mn", "2e", 0.3349, 0.25, 0.6884], ["Al", "2a", 0, 0, 0], ["Al", "2b", 0.5, 0, 0], ["Al", "2c", 0, 0, 0.5], ["H", "2e", 0.0542, 0.25, 0.7321], ["H", "2e", 0.2079, 0.25, 0.9685], ["H", "2e", 0.4474, 0.25, 0.1762], ["Si", "2e", 0.6564, 0.25, 0.4883], ["Si", "2e", 0.7065, 0.25, 0.8056], ["Si", "2e", 0.8073, 0.25, 0.1943], ["O", "2e", 0.0595, 0.25, 0.6311], ["O", "2e", 0.0881, 0.25, 0.924], ["O", "2e", 0.4125, 0.25, 0.0672], ["O", "2e", 0.4934, 0.25, 0.3508], ["O", "2e", 0.5714, 0.25, 0.8928], ["O", "2e", 0.5905, 0.25, 0.6319], ["O", "2e", 0.9125, 0.25, 0.0823], ["O", "2e", 0.9497, 0.25, 0.3603], ["O", "4f", 0.1852, 0.5161, 0.1684], ["O", "4f", 0.2283, 0.5133, 0.5], ["O", "4f", 0.3087, 0.5219, 0.8323]], "relaxed_in": "r²SCAN", "starting_structure": "a measured one from the Crystallography Open Database", "before_relaxation": {"space_group": "P2_1/m", "cell": {"a": 8.709, "b": 5.794, "c": 9.779, "beta": 108.95}, "sites": [["Mn", "2e", 0.2283, 0.25, 0.3252], ["Mn", "2e", 0.33, 0.25, 0.6869], ["Al", "2a", 0, 0, 0], ["Al", "2b", 0.5, 0, 0], ["Al", "2c", 0, 0, 0.5], ["H", "2e", 0.06, 0.25, 0.731], ["H", "2e", 0.2068, 0.25, 0.966], ["H", "2e", 0.44, 0.25, 0.176], ["Si", "2e", 0.6545, 0.25, 0.4941], ["Si", "2e", 0.7065, 0.25, 0.8067], ["Si", "2e", 0.8072, 0.25, 0.1917], ["O", "2e", 0.0627, 0.25, 0.631], ["O", "2e", 0.0879, 0.25, 0.9272], ["O", "2e", 0.4152, 0.25, 0.0706], ["O", "2e", 0.4888, 0.25, 0.3565], ["O", "2e", 0.5714, 0.25, 0.8935], ["O", "2e", 0.5893, 0.25, 0.6366], ["O", "2e", 0.9141, 0.25, 0.0807], ["O", "2e", 0.9487, 0.25, 0.3515], ["O", "4f", 0.1858, 0.5177, 0.1668], ["O", "4f", 0.2399, 0.5132, 0.4995], ["O", "4f", 0.3093, 0.5246, 0.837]]}}, "measured": ["The calculation began from the structure of COD 9013690 (Nagashima et al., American Mineralogist, 2009, doi:10.2138/am.2009.3223)."], "notes_on_the_results": {"notes": ["Relaxed Mn₂Al₃Si₃O₁₁(OH)₃: space group P2_1/m, 50 atoms in the primitive cell, 9.09 Å³ per atom, 3.67 g/cm³", "Neighbours: Mn1 has 6 O (5 at 2.06 to 2.30 and 1 at 2.69 Å) [MnO₆ octahedron, uneven bonds, angles 67 to 104°; 3 more O at 3.08 to 3.16 Å]. Mn2 has 7 O at 2.15 to 2.44 Å. Al1 and Al2 have 6 O at 1.84 to 1.99 Å [AlO₆ octahedron, angles 82 to 98°]. Al3 has 6 O (2 at 1.87, 2 at 1.92 and 2 at 1.98 Å) [AlO₆ octahedron, angles 82 to 98°]. H1 has 1 O at 0.99 Å, and faces 1 O at 1.78 Å (O–H···O 169°). H2 and H3 have 1 O at 0.98 to 1.00 Å, and face 1 O at 1.60 to 1.71 Å (O–H···O 173 to 177°). Si1, Si2 and Si3 have 4 O at 1.59 to 1.67 Å [SiO₄ tetrahedron, angles 103 to 114°]. O1 has 1 H at 0.99 Å, 2 Al at 1.87 Å (Al–O–Al 100°) and 1 Mn at 2.26 Å. O2 and O3 have 1 H at 0.98 to 1.00 Å and 2 Al at 1.84 to 1.88 Å (Al–O–Al 99 to 103°). O4 has 1 Si at 1.59 Å and 1 Mn at 2.06 Å (Si–O–Mn 134°). O5 has 1 Si at 1.65 Å, 2 Al at 1.99 Å and 1 Mn at 2.33 Å. O6 has 2 Si at 1.65 and 1.67 Å (126° apart) and 1 Mn at 2.44 Å. O7 has 1 Si at 1.63 Å and 2 Al at 1.91 Å. O8 has 1 Si at 1.67 Å, 2 Al at 1.92 Å and 1 Mn at 2.69 Å. O9 and O11 have 1 Si at 1.61 to 1.62 Å, 1 Al at 1.88 to 1.90 Å (Si–O–Al 118 to 121°) and 1 Mn at 2.11 to 2.15 Å. O10 has 1 Si at 1.67 Å, 1 Al at 1.98 Å (Si–O–Al 127°) and 2 Mn at 2.30 and 2.32 Å. The shortest Al–Al distance is 2.87 Å, Si–Si 2.96 Å, Al–Si 2.98 Å, Mn–Si 3.03 Å, Mn–Al 3.21 Å and Mn–Mn 3.33 Å.", "Formation energy: −2.605 eV per atom, from antiferromagnetic δ-Mn (space group Im-3m, lower in r²SCAN than its usual form), fcc Al (space group Fm-3m), H₂ molecules, Si (space group Fd-3m) and O₂ molecules.", "Magnetism: antiferromagnetic, with no net moment. Spins are opposed in all of the Mn1–Mn2 pairs at 3.33 Å and in half at 4.66 Å. The moments within atomic spheres, whose radii are about 0.4 of each atom's shortest bond and so grow with it, are Mn1 ±4.13, Mn2 ±4.24, O4 ±0.04 μB.", "This is the lowest state found from 22 collinear starts. On the structure relaxed from parallel spins, rougher runs with fewer k-points give the states these energies in meV per Mn, by the share of Mn1–Mn2 pairs that are opposed: this order (all at 3.33 Å, half at 4.66 Å, half at 5.75 Å and all at 6.48 Å), −5.3; all at 3.33 Å, half at 4.66 Å, half at 5.75 Å and none at 6.48 Å, −5.3; all at 3.33 Å, none at 4.66 Å, none at 5.75 Å and all at 6.48 Å, −4.4; all at 3.33 Å, all at 4.66 Å, none at 5.75 Å and none at 6.48 Å, −4.0; parallel, 0. With the full k-points, and relaxed only where that promised a gain, this state lies 5.3 meV per Mn below parallel spins. Relaxing this order promised next to no gain, so its structure is the one to which the parallel start relaxed. The list leaves out further states, from −4.0 up.", "Band gap (r²SCAN): 3.72 eV, direct. That is in the zone of the magnetic cell, which is twice as large as the crystal's primitive cell and folds its bands."]}, "run_times": {"this_calculation": ["The learned potential PET-OMat, first guess at the structure, which DFT may not use (50 atoms): 17 s on 4 vCPUs (AMD EPYC).", "r²SCAN single point, 30 runs (spin-polarised): from 6 s (50 atoms, 16 k-points, light settings) to 87 s (100 atoms, 48 k-points) on 16 vCPUs, summing to 9.6 min.", "r²SCAN relaxation (50 atoms, 24 k-points, spin-polarised, 5 steps): 24 s on 16 vCPUs (AMD EPYC).", "r²SCAN single point with band energies, 2 runs (100 atoms, 48 k-points, spin-polarised): 2.2 min (bands at 25 k-points) and 3.0 min (bands at 80 k-points) on 16 vCPUs (AMD EPYC).", "Together these used 4.1 vCPU-hours."]}}